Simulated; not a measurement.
{"formula": "La2Rh3PtSn4", "space_group": "P-4m2", "property": "Bader charges", "method": {"name": "r²SCAN, with Bader's analysis of the density", "program": "our DFT code", "known_error": "In our tests on over 100 crystals, our DFT code's and VASP's mean charges of an element differed by 0.01 e in the median, and by about 0.3 e at most, in perchlorates, where our DFT code's match a calculation with all the electrons."}, "notes": ["Sites are numbered by element in the order of the structure's list, and are given only where an element's atoms differ by 0.05 e or more.", "A Bader charge is not an oxidation state: in a salt it's usually smaller, and in an alloy it also counts how the atoms share the space.", "Our own script averages the atoms' charges, and gives any maximum of the density on a bond between two like atoms of a non-metal or metalloid to those atoms.", "Electrons between the atoms, as in an electride, count as an atom's unless the density has a maximum there.", "The values leave out spin–orbit coupling."], "structure": {"cell": {"a": 4.567, "c": 10.589}, "sites": [["La", "2g", 0, 0.5, 0.2479], ["Rh", "1a", 0, 0, 0], ["Rh", "2g", 0, 0.5, 0.6278], ["Pt", "1b", 0.5, 0.5, 0], ["Sn", "1c", 0.5, 0.5, 0.5], ["Sn", "1d", 0, 0, 0.5], ["Sn", "2g", 0, 0.5, 0.8707]], "relaxed_in": "r²SCAN", "starting_structure": "a calculated one from the Alexandria database"}, "values": {"mean_charges_e": {"La": 1.62, "Rh": -1.04, "Pt": -1.16, "Sn": 0.26}, "charges_of_unlike_sites_e": {"Rh1": -0.76, "Rh2": -1.18, "Sn1": 0.21, "Sn2": 0.22, "Sn3": 0.31}, "mean_basin_volumes_Å3": {"La": 22.7, "Rh": 22.6, "Pt": 24.5, "Sn": 20.8}}, "ground_state": {"method": "r²SCAN", "program": "our DFT code", "energy_above_hull_meV_per_atom": 32, "magnetic_order": "none"}, "run_times": {"this_property": ["Our DFT code, r²SCAN single point with Bader charges (10 atoms, 384 k-points): 58 s on 4 vCPUs (Intel Xeon)."]}}